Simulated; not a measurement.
{"formula": "C2H4Li2N2O6S", "space_group": "P2_1/c", "property": "effective masses", "method": {"name": "r²SCAN+rVV10 without spin–orbit coupling or phonons, as the bare bands' conductivity masses, averaged over each edge's carriers at 300 K", "program": "The DFT code and BoltzTraP2 26.3.1"}, "notes": ["A carrier's mass is the harmonic mean over directions.", "The distance to the next band is the least at one k-point, among the states within 0.1 eV of the edge.", "A density-of-states mass gives the effective density of states at 300 K, and can lie under the conductivity mass where a band isn't parabolic.", "Values are capped at 50 mₑ. A heavier mass is only rough, and the interpolation's noise can make it far too light.", "Coordinates of k are in the reciprocal axes of the conventional cell.", "The remaining notes are on the crystal's structure and ground state.", "The gap in r²SCAN+rVV10 is typically 20 to 30% too narrow, by our tests."], "caution": "Some of these results are doubtful; see the notes after them.", "structure": {"cell": {"a": 7.205, "b": 11.042, "c": 9.683, "beta": 124.25}, "sites": [["Li", "4e", 0.2116, 0.0497, 0.1834], ["Li", "4e", 0.2103, 0.0128, 0.5017], ["C", "4e", 0.3009, 0.6281, 0.4996], ["C", "4e", 0.4773, 0.0885, 0.8381], ["O", "4e", 0.0613, 0.6223, 0.062], ["O", "4e", 0.1186, 0.5938, 0.4689], ["O", "4e", 0.1401, 0.5709, 0.8002], ["O", "4e", 0.2955, 0.1934, 0.0796], ["O", "4e", 0.3419, 0.1515, 0.4244], ["O", "4e", 0.4782, 0.0237, 0.734], ["N", "4e", 0.2987, 0.1321, 0.8293], ["N", "4e", 0.3401, 0.6999, 0.4064], ["H", "4e", 0.0162, 0.1941, 0.5032], ["H", "4e", -0.0203, 0.5879, 0.7485], ["H", "4e", 0.159, 0.6509, 0.1775], ["H", "4e", 0.2104, 0.6511, 0.8307], ["S", "4e", 0.3887, 0.2243, 0.9851]], "relaxed_in": "r²SCAN+rVV10", "starting_structure": "a measured one from the Crystallography Open Database"}, "values": {"electron_mass_mₑ": 4.9, "electron_masses_by_direction_mₑ": {"at 9° from a": 4.2, "along b": 4.7, "at 9° from the normal to the ab plane": 6.4}, "electron_density_of_states_mass_mₑ": 4.0, "effective_density_of_conduction_states_at_300_K_per_cm3": 2e+20, "conduction_bottom_at": "zone-boundary point k = (0.5, 0, 0)", "distance_to_the_next_conduction_band_eV": 0.0, "hole_mass_mₑ": 13, "hole_masses_by_direction_mₑ": {"at 2° from c": 6.1, "at 2° from the normal to the bc plane": 17, "along b": "over 50"}, "hole_density_of_states_mass_mₑ": 14, "effective_density_of_valence_states_at_300_K_per_cm3": 1.3e+21, "valence_top_at": "zone-boundary point k = (0.5, 0, 0)", "distance_to_the_next_valence_band_eV": 0.0}, "ground_state": {"method": "r²SCAN+rVV10", "program": "dft", "energy_above_hull_meV_per_atom": 139, "magnetic_order": "none"}, "notes_on_the_results": {"notes": ["Holes, whose edge lies at the zone-boundary point k = (0.5, 0, 0): 6.10 mₑ at 2° from c, 17.1 at 2° from the normal to the bc plane and 67 along b, with a harmonic mean of 12.6. Their density-of-states mass, with all bands and valleys, is 13.8 mₑ. At the edge's own wavevector, the next band lies 0.02 eV lower. Among the states within 0.1 eV of the edge, that vertical distance falls to zero."], "on_the_method": {"known_error": "We have no test on bands as narrow as its electrons' and holes', whose masses depend strongly on the functional, and whose real carriers often hop as small polarons."}}, "run_times": {"this_property": ["r²SCAN+rVV10 single point with band energies, 6 runs (68 atoms, 20 k-points): from 11 s (bands at 1 k-point) to 2.3 min (bands at 320 k-points) on 16 vCPUs (AMD EPYC), summing to 6.7 min.", "BoltzTraP2, band interpolation and Boltzmann transport (68 atoms, 13 bands, 299 irreducible k-points): 5 s on 4 vCPUs (AMD EPYC).", "Together these used 1.8 vCPU-hours."]}}